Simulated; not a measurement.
{"formula": "K2U3O8(IO3)4", "space_group": "P-1", "property": "spin–orbit splittings at the band edges", "method": {"name": "r²SCAN with spin–orbit coupling", "program": "dft", "known_error": "In our tests on 11 semiconductors with no atom heavier than tellurium, r²SCAN's split-off energies were typically 5% under the measured ones (in Carrier and Wei, arXiv:cond-mat/0403409), while its gaps are usually too narrow, and its spin splittings have had only one test against measurement (Sakano et al., arXiv:1205.3005)."}, "notes": ["The bands, and so the gap, were made self-consistent with spin–orbit coupling, with no atom moved.", "The crystal has an inversion, which with time reversal keeps every level twofold, so no band's spins are split.", "Coordinates of k are in the reciprocal axes of the conventional cell.", "The remaining notes are on the crystal's structure and ground state.", "Where empty 5f levels set the gap, that in r²SCAN can be far narrower than a hybrid functional's, and we haven't tested it against measurement.", "With spin–orbit coupling a gap in r²SCAN is usually too narrow, so it needn't be nearer the real one than the gap without."], "values": {"r²SCAN_gap_without_the_coupling_eV": 2.36, "r²SCAN_gap_with_the_coupling_eV": 1.91, "valence_top_at": "zone-boundary point k = (0, 0, 0.5)", "conduction_bottom_at": "zone-boundary point k = (0.5, 0.5, −0.5)", "valence_spin_splitting_meV": 0, "valence_spin_splitting_coefficient_α_eV_Å": 0, "conduction_spin_splitting_meV": 0, "conduction_spin_splitting_coefficient_α_eV_Å": 0}, "structure": {"cell": {"a": 7.058, "b": 7.879, "c": 9.078, "alpha": 92.89, "beta": 105.37, "gamma": 91.31}, "sites": [["K", "2i", 0.25, 0.603, 0.8376], ["U", "1a", 0, 0, 0], ["U", "2i", 0.4503, 0.0843, 0.8074], ["I", "2i", 0.123, 0.797, 0.3786], ["I", "2i", 0.2923, 0.3471, 0.4357], ["O", "2i", 0.0432, 0.2832, 0.4405], ["O", "2i", 0.0472, 0.2149, 0.0816], ["O", "2i", 0.0855, 0.5919, 0.2798], ["O", "2i", 0.1077, 0.1052, 0.7099], ["O", "2i", 0.2267, 0.9044, 0.2361], ["O", "2i", 0.3088, 0.9858, 0.9856], ["O", "2i", 0.347, 0.5283, 0.5719], ["O", "2i", 0.4269, 0.1878, 0.558], ["O", "2i", 0.4282, 0.8692, 0.7246], ["O", "2i", 0.4697, 0.302, 0.8857]], "relaxed_in": "r²SCAN", "starting_structure": "a measured one from the Crystallography Open Database"}, "ground_state": {"method": "r²SCAN", "program": "dft", "energy_above_hull_meV_per_atom": 0, "magnetic_order": "none"}, "notes_on_the_results": {"notes": ["Without the coupling, neither edge is a threefold level that lies clear of the other bands, so no split-off energy is given."]}, "run_times": {"this_property": ["r²SCAN+SOC single point with band energies (29 atoms, 24 k-points, with a search for the band edges over many further k-points): 55 min on 16 vCPUs (AMD EPYC)."]}}